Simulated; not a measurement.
{"formula": "Na2Ga2GeSe6", "space_group": "Fdd2", "property": "orbital make-up of the electronic states", "method": {"name": "r²SCAN+rVV10, with Löwdin's projections of the states", "program": "our DFT code", "known_error": "In our tests on 61 crystals, our DFT code and VASP agreed within 0.05 eV on a centre and 1 point on a share nine times in ten, but another choice of orbitals often changes a share by 10 to 60% of itself, and typically moves a centre by 0.1 eV, or by 0.3 for an early metal's d and 0.7 for a metal's p."}, "notes": ["Our DFT code projects the states on free atoms' orbitals, made orthogonal by Löwdin's method, and our own script averages over energy, so counts and shares are approximate.", "A shell's centre is the mean energy of the middle 80% of its filled states, over all its element's atoms, and its marks are the means around their 10% and 90% points. Its count includes its share of the bonds, so a formally empty shell has one too.", "Energies are from the valence-band top, and states are counted down to −17 eV. A shell may have gaps between its marks, so its centre is a mean and needn't be a level. Weight in a distant band can pull a mark far out, and the centre too.", "The shares of the highest filled and the lowest empty state are means over any states that are degenerate with them. Those within 0.3 eV can differ, since a flatter band nearby can outweigh that state.", "The rest of the states lies in shells that aren't named, such as most elements' outer s, or in no orbital, as between the atoms. At the lowest empty state it is so large that the named shells are a poor description. Most metals' empty p shells aren't projected on, so their neighbours' counts and shares take in part of that weight.", "These states are calculated without spin–orbit coupling, which would split Se 4p.", "The remaining notes are on the crystal's structure and ground state.", "The gap in r²SCAN+rVV10 is typically 20 to 30% too narrow, by our tests."], "values": {"filled_shells": {"Ga 4s": {"electrons_per_atom": 1.0, "centre_eV": -6.74, "lower_mark_eV": -12.9, "upper_mark_eV": -4.1}, "Ga 4p": {"electrons_per_atom": 1.8, "centre_eV": null, "lower_mark_eV": null, "upper_mark_eV": -1.3}, "Ge 4s": {"electrons_per_atom": 1.3, "centre_eV": -9.3, "lower_mark_eV": -13.7, "upper_mark_eV": -6.8}, "Ge 4p": {"electrons_per_atom": 2.2, "centre_eV": null, "lower_mark_eV": null, "upper_mark_eV": -2.1}, "Se 4p": {"electrons_per_atom": 4.6, "centre_eV": -1.86, "lower_mark_eV": -4.8, "upper_mark_eV": -0.3}}, "shares_within_0.3_eV_of_the_valence_band_top_percent": {"Se 4p": 96, "Ga 4p": 1, "the rest": 2}, "shares_within_0.3_eV_of_the_conduction_band_bottom_percent": {"Se 4p": 52, "Ge 4s": 28, "Ga 4p": 5, "Ga 4s": 2, "Ge 4p": 1, "the rest": 12}, "shares_of_the_highest_filled_state_percent": {"Se 4p": 95, "Ga 4p": 1, "the rest": 3}, "shares_of_the_lowest_empty_state_percent": {"Se 4p": 29, "Ge 4s": 15, "Ga 4s": 11, "the rest": 45}}, "structure": {"cell": {"a": 13.199, "b": 23.62, "c": 7.531}, "sites": [["Na", "16b", 0.084, 0.2042, 0], ["Ga", "16b", 0.1112, 0.1164, 0.538], ["Ge", "8a", 0, 0, 0.2481], ["Se", "16b", 0.0459, 0.4223, 0.5705], ["Se", "16b", 0.0621, 0.3594, 0.0773], ["Se", "16b", 0.1078, 0.2716, 0.6759]], "relaxed_in": "r²SCAN+rVV10", "starting_structure": "a calculated one from the Materials Cloud three-dimensional crystals database, as copied in the data set Massive Atomic Diversity"}, "ground_state": {"method": "r²SCAN+rVV10", "program": "our DFT code", "energy_above_hull_meV_per_atom": 0, "magnetic_order": "none"}, "notes_on_the_results": {"notes": ["Part of Ga 4p lies far down, among the s bands, which pull its lower mark down to −12.5 eV, and can pull its centre too, which comes out at −5.14 eV, so neither is given as a value.", "Part of Ge 4p lies far down, among the s bands, which pull its lower mark down to −12.5 eV, and can pull its centre too, which comes out at −5.29 eV, so neither is given as a value."]}, "run_times": {"this_property": ["Our DFT code, r²SCAN+rVV10 single point with density of states (22 atoms, 4×4×4 k-mesh, 9×9×9 k-mesh for the density of states): 3.3 min on 16 vCPUs (AMD EPYC)."]}}